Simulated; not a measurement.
{"fragment": "cyclo[C(C(CH)(CH3))CHCHC(CH3)(O)CHCH]", "formula": "C10H11O", "face": "Ru(10-11)", "about": "Part of a network of reactions for the thermal atomic layer deposition of Ru on itself. The slab was cut from the crystal at rev-vdW-DF2's lattice (a = 2.711, c = 4.276 Å), and is 6.5 Å thick, with its lowest 50% of atoms held. In rev-vdW-DF2 its surface energy is 10% above that of the lowest face that was tried, (0001). In rev-vdW-DF2's tests of this slab with Cl, CO and an adatom, a finer k-mesh than the energies' moved an energy of adsorption by up to 0.02 eV (1.0%), a wider cell (where the site was the same) by 0.008 eV (0.4%), and more held layers by 0.09 eV (4.8%), where the percentages are of those energies' mean size.", "method": "Plane-wave PAW DFT. rev-vdW-DF2 made the structures and vibrations, from starts that learned potentials proposed, and r²SCAN+rVV10, optB88-vdW and RPBE are single points on those structures. optB88-vdW is close kin to rev-vdW-DF2, so their agreement shows little, and RPBE has no dispersion, so it binds large fragments too weakly. A star marks what is adsorbed. Each fragment is alone in its cell on a clean face, where a film that grows is crowded and rough. Energies are electronic, with no zero-point energy unless they say so. The slab is Ru96, with its lowest 48 atoms held, in a cell of 1.59 nm² by 25 Å, with a dipole correction. Its k-mesh is 2×2 shifted for structures and 2×2 shifted for energies, which are extrapolated from a Gaussian smearing of 0.2 eV. Each energy had a search for lower electronic states. rev-vdW-DF2's also tested for a magnet, and the other methods have spin only where it found one. Free molecules and solids were relaxed in rev-vdW-DF2 too, in cells and meshes of their own, and each method has one cutoff for them and the slab. Atoms count as bonded within 1.22 times the sum of their covalent radii plus 0.1 Å, and hollows of different stacking aren't told apart. Wavenumbers are with the slab held still, so by the reduced mass the stretch of a bond to one of its atoms is too low, by up to about half where that atom is much the lighter.", "search": "The learned potential PET-MAD relaxed 112 starts, which were made by docking it at random sites. It then tried 96 changes to the lowest. Another learned potential relaxed 144 more starts. DFT relaxed 5 of the proposed structures. Its state came from none of those searches' starts, but from a second search or a saddle's descent.", "known_errors": ["Against 9 binding energies of H, O and small molecules on Ru, Rh and Ir, derived from measurements, the mean absolute error was 0.33 eV (29% of the mean size) in rev-vdW-DF2, 0.49 (43%) in r²SCAN+rVV10, 0.33 (29%) in optB88-vdW and 0.29 (25%) in RPBE. In rev-vdW-DF2, all of them were too strong. RPBE's error is mostly that of NH₃ and two alkanes, which it binds too weakly or not at all. In rev-vdW-DF2, 7 differences between them of over 0.2 eV (0.61 on average) were 25% off, and 100% had the right sign. So rev-vdW-DF2 missed our pass mark (0.2 eV and 25%, with differences under 50% off and 85% right in sign). Trends between faces are barely tested. No measured case had a halogen, a precursor or a large ligand, or was on Mo or a compound.", "A random 75 early fragments were searched again, about three times as hard and from another seed. In rev-vdW-DF2 that found a state over 0.1 eV lower (3% of a mean formation energy) in 6 of them, by at most 0.8 eV. The larger ones among them had had about 50 to 65 starts on PET-MAD, where later ones have 112."], "first_starts_that_became_something_else_on_PET-MAD": {"[CH][C]([CH3])[C]1[CH][CH][C]2([CH3])[O][CH]2[CH]1*": 8, "cyclo[C(C(CH)(CH3))CCHC(CH3)(O)CHCH]* + H*": 6, "CH3C(CH)C(CHCH)CHCHC(CH3)O*": 4, "cyclo[C(C(CH)(CH3))CHCHC(CH3)CHCH]* + O*": 3, "others": 11}, "formation_energy_eV": {"reaction": "10 CH4(g) + H2O(g) → cyclo[C(C(CH)(CH3))CHCHC(CH3)(O)CHCH]* + 15.5 H2(g)", "rev-vdW-DF2": 6.9, "r²SCAN+rVV10": 7.76, "optB88-vdW": 7.11, "RPBE": 11.19, "range": "4.29 eV, 52% of their mean size (0.86 eV without RPBE)", "signs": "agree"}, "in_rev-vdW-DF2": {"bonded": "C to 3 Ru; C to 1 Ru (×4); C to 2 Ru; O to 2 Ru", "bonds_to_the_slab_Å": {"C1–Ru(s)": [2.1, 2.16, 2.24], "C3–Ru(s)": [2.14], "C9–Ru(s)": [2.23, 2.35], "C11–Ru(s)": [2.14], "O18–Ru(s)": [2.1, 2.11], "C19–Ru(s)": [2.18], "C21–Ru(s)": [2.21]}, "own_bonds_Å": {"C1–C3": 1.46, "C3–C4": 1.51, "C3–C8": 1.46, "C8–C9": 1.47, "C9–C11": 1.44, "C11–C13": 1.51, "C13–C14": 1.52, "C13–O18": 1.48, "C13–C19": 1.52, "C8–C21": 1.44, "C19–C21": 1.47}, "bader_charge_e": -1.32, "bader_charges_e": {"C1": -0.42, "C3": -0.08, "C4": 0.03, "C8": -0.06, "C9": -0.2, "C11": -0.13, "C13": 0.44, "C14": 0.02, "O18": -0.92, "C19": -0.14, "C21": -0.12}, "work_function_eV": {"clean": 5.2, "with_it": 4.38}, "d_band_centre_of_the_bonded_atoms_when_clean_eV": -1.37, "largest_move_of_a_slab_atom_Å": 0.18, "wavenumbers_cm-1": "106 130 138 168 192 204 226 236 279 286 323 366 379 400 439 454 489 498 523 540 560 570 599 652 700 710 786 797 831 843 891 907 922 971 977 1010 1029 1037 1039 1098 1116 1190 1225 1239 1259 1278 1332 1343 1353 1355 1397 1422 1425 1426 1434 2685 2775 2913 2936 2975 2980 2982 3007 3017 3020 3045", "poses_and_their_eV_above_it_on_the_structures_mesh": [["C to 3 Ru; C to 1 Ru (×4); C to 2 Ru; O to 2 Ru", 0.0], ["C to 3 Ru; H to 1 Ru; C to 1 Ru (×6); O to 2 Ru", 0.12], ["C to 3 Ru; H to 1 Ru; C to 1 Ru (×5); O to 3 Ru", 0.2], ["C to 2 Ru (×3); C to 1 Ru (×4); O to 2 Ru", 0.31]], "structure_Å": "C1 0.00 0.00 1.49; H2 -0.77 0.65 1.98; C3 0.24 -1.30 2.11; C4 -0.65 -1.87 3.18; H5 -0.70 -2.97 3.13; H6 -1.68 -1.49 3.08; H7 -0.28 -1.60 4.18; C8 1.58 -1.82 1.88; C9 2.61 -0.79 1.68; H10 2.31 0.24 2.03; C11 4.01 -1.07 1.85; H12 4.63 -0.23 2.18; C13 4.47 -2.41 2.39; C14 4.89 -2.34 3.85; H15 5.68 -1.58 3.99; H16 5.27 -3.31 4.18; H17 4.02 -2.06 4.48; O18 5.64 -2.83 1.59; C19 3.46 -3.50 2.06; H20 3.68 -4.44 2.59; C21 2.02 -3.19 1.99; H22 1.32 -3.91 2.41; Ru(s) -1.07 0.91 -0.26; Ru(s) 1.50 0.57 0.12; Ru(s) -0.23 -1.59 0.04; Ru(s) 3.65 -1.16 -0.25; Ru(s) 6.26 -1.56 0.05; Ru(s) 4.44 -3.78 0.13; Ru(s) 1.82 -3.28 -0.20"}, "run_times": ["a search for a fragment's poses with the learned potential PET-MAD (118 atoms): 904 s on 16 vCPUs (AMD EPYC).", "relaxations with a learned potential, and not DFT (118 atoms): 34 s on one shared H100.", "rev-vdW-DF2 relaxation of a slab, 6 runs (96 to 118 atoms): 107 to 1,349 s each on 16 vCPUs (AMD EPYC, Intel Xeon).", "rev-vdW-DF2 single point on a slab, with a search for lower electronic states, 3 runs (96 to 118 atoms): 45 to 612 s each on 16 vCPUs (AMD EPYC, Intel Xeon).", "r²SCAN+rVV10 single point on a slab, with a search for lower electronic states, 2 runs (96 to 118 atoms): 422 to 489 s each on 16 vCPUs (AMD EPYC, Intel Xeon).", "optB88-vdW single point on a slab, with a search for lower electronic states, 2 runs (96 to 118 atoms): 58 to 87 s each on 16 vCPUs (AMD EPYC).", "RPBE single point on a slab, with a search for lower electronic states, 2 runs (96 to 118 atoms): 39 to 50 s each on 16 vCPUs (AMD EPYC).", "rev-vdW-DF2 force constants of an adsorbate by finite differences in the DFT code, 4 runs (118 atoms): 884 to 2,676 s each on 16 vCPUs (AMD EPYC, Intel Xeon)."]}